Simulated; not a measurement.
{"formula": "PdAuGe2", "space_group": "P-3m1", "property": "Mössbauer parameters", "of": {"nucleus": "197Au"}, "method": {"name": "r²SCAN", "program": "dft", "known_error": "Those of linear gold(I) were 11 to 38% too small, and those of square-planar gold(III) up to 1.9 mm/s off, most of all where the measured one is near zero."}, "notes": ["Spin–orbit coupling is left out, which can move the gradients at and beside Au. In our tests it moved some heavy elements' by next to nothing, and Bi's in Bi₂Se₃ by over half.", "The line was fitted to shifts from −1.47 to +2.45 mm/s, so one outside that range may be further off."], "structure": {"cell": {"a": 3.85, "c": 5.62}, "sites": [["Pd", "1a", 0, 0, 0], ["Au", "1b", 0, 0, 0.5], ["Ge", "2d", "1/3", "2/3", 0.2348]], "relaxed_in": "r²SCAN", "starting_structure": "a guess, made by putting other elements into another crystal's structure, and relaxing or resizing it with learned potentials"}, "values": {"sites": {"Au": {"isomer_shift_mm_per_s": null, "quadrupole_splitting_mm_per_s": -1.57, "Vzz_1e21_V_per_m2": -14.8, "asymmetry": 0, "Vzz_axis": "along c (towards a neighbouring Pd)"}}}, "ground_state": {"method": "r²SCAN", "program": "dft", "energy_above_hull_meV_per_atom": 93, "magnetic_order": "none"}, "notes_on_the_results": {"notes": ["The parameters are for atoms at rest. Velocities are for the γ ray of 77.3 keV. The splitting has the sign of eQVzz, for the ground level's tabulated quadrupole moment Q of +547 mb (Stone, IAEA, INDC(NDS)-0833, 2021).", "At Au the isomer shift comes out as +2.89 mm/s.", "By Löwdin's projections in the DFT code, Au's d orbitals hold 9.52 electrons, and dxy + dx²−y² − (dxz + dyz)/2 − dz² is +0.01, with z along the axis of Vzz. These counts move charge from anions to cations, so they compare only between sites with like neighbours, and to about 0.03 electron. A positive imbalance makes Vzz more positive, but uneven p orbitals, which aren't counted, often outweigh it.", "The isomer shift is against a source in Pt, from the density at the nucleus by a straight line that is fitted to the measured shifts of 12 sites. It misses those by nearly a fifth of their range, so the shift isn't given as a value."]}, "run_times": {"this_property": ["r²SCAN single point with electric field gradients (4 atoms, 16,820 k-points): 2.4 min on 4 vCPUs (Intel Xeon).", "r²SCAN single point with electric field gradients on a coarser k-mesh as a check (4 atoms, 6,480 k-points): 30 s on 4 vCPUs (Intel Xeon).", "r²SCAN single point (4 atoms, 3,468 k-points): 19 s on 4 vCPUs (AMD EPYC).", "Together these used 13 vCPU-minutes."]}}